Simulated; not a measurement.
{"formula": "La3Ir2Pt2Si4", "space_group": "Immm", "property": "Mössbauer parameters", "of": {"nucleus": "193Ir"}, "method": {"name": "r²SCAN", "program": "dft", "known_error": "These runs use's own PAW data, which differ from the ground state's."}, "notes": ["Spin–orbit coupling is left out, which can move the gradients at and beside Ir and Pt. In our tests it moved some heavy elements' by next to nothing, and Bi's in Bi₂Se₃ by over half."], "structure": {"cell": {"a": 4.199, "b": 4.207, "c": 24.773}, "sites": [["La", "2a", 0, 0, 0], ["La", "4j", 0.5, 0, 0.3541], ["Ir", "4i", 0, 0, 0.2493], ["Pt", "4j", 0.5, 0, 0.1002], ["Si", "4i", 0, 0, 0.4512], ["Si", "4j", 0.5, 0, 0.1997]], "relaxed_in": "r²SCAN", "starting_structure": "a guess, made by putting other elements into another crystal's structure, and relaxing or resizing it with learned potentials"}, "values": {"sites": {"Ir": {"isomer_shift_mm_per_s": 0.01, "quadrupole_splitting_mm_per_s": 0.37, "Vzz_1e21_V_per_m2": 2.37, "asymmetry": 0.35, "Vzz_axis": "along c"}}}, "ground_state": {"method": "r²SCAN", "program": "dft", "energy_above_hull_meV_per_atom": 0, "magnetic_order": "none"}, "notes_on_the_results": {"notes": ["The parameters are for atoms at rest. Velocities are for the γ ray of 73 keV. The splitting has the sign of eQVzz, for the ground level's tabulated quadrupole moment Q of +751 mb (Stone, IAEA, INDC(NDS)-0833, 2021).", "By Löwdin's projections in the DFT code, Ir's d orbitals hold 8.07 electrons, and dxy + dx²−y² − (dxz + dyz)/2 − dz² is −0.22, with z along the axis of Vzz. These counts move charge from anions to cations, so they compare only between sites with like neighbours, and to about 0.03 electron. A positive imbalance makes Vzz more positive, but uneven p orbitals, which aren't counted, often outweigh it.", "The isomer shift is against Ir metal, from the density at the nucleus by a straight line that is fitted to the measured shifts of 7 sites. So few sites make the known error itself unsure, and five of them are complex ions, which we calculated in salts of our own choice."]}, "run_times": {"this_property": ["r²SCAN single point with electric field gradients (11 atoms, 880 k-points): 2.4 min on 4 vCPUs (Intel Xeon).", "r²SCAN single point with electric field gradients on a coarser k-mesh as a check (11 atoms, 400 k-points): 49 s on 4 vCPUs (Intel Xeon).", "r²SCAN single point (11 atoms, 400 k-points): 46 s on 4 vCPUs (AMD EPYC).", "Together these used 16 vCPU-minutes."]}}